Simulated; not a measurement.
{"material": "amorphous Sc₀.₉Zr₀.₁O₁.₅₅ on GaN", "family": "amorphous insulators on GaN and silicon carbide", "design": {"channel": "GaN", "host": "Sc", "guest": "Zr", "share": 0.1, "nitrogen": 0}, "what": "one cell of amorphous Sc₀.₉Zr₀.₁O₁.₅₅", "formula": "Sc36Zr4O62", "method": "Quenched from the melt with the learned potential PET-MAD, which also gave the vibrations, and relaxed with its cell in r²SCAN (our DFT code). The gap with vibrations is from one snapshot, so its difference from the gap at rest is noisy. A gap is at Γ. It passes over one filled level for every 20 anions, and up to as many empty ones that are spread over fewer than ten atoms. Our DFT code is version 0.2.0, and VASP is version 6.6.1, in our patched build r10. PET-MAD gives forces in two ways, as the gradient of its energy and by a quicker direct prediction, which needn't agree with it. This cell was quenched with the gradient, and the glasses in the method's own check against measurements with the direct forces. The optical permittivity is from r²SCAN in VASP.", "check_against_measurements": {"summary": "Barriers for holes were compared with 18 photoemission values from three groups, mostly of simple oxides on GaN. A change of insulator within one group's values was 0.63 eV off, against 1.03 eV for predicting no change, but among the metal oxides alone it was hardly better than predicting no change. Barriers for electrons failed the same check (1.6 eV off, no better than no change), and oxynitrides, the interface's own dipole and the other properties are unchecked.", "properties": {"barrier for holes": {"bar": "missed, with an error in a change of 0.63 eV, where 0.5 was allowed and predicting no change gives 1.03", "least_change_taken_as_resolved": "0.65 eV"}}, "failed": {"barrier for electrons": "an error in a change of 1.63 eV, against a bar of 0.50 and 1.60 for predicting no change"}}, "known_limit": "Against 12 measured cases on GaN and SiC, ten of this method's conduction edges were within about 0.8 eV, as often high as low. MgO's was about 3 eV too low, and that of an oxide of Al and Ti 1.5 eV too high. So a change in the barrier for electrons between insulators was no better than predicting none.", "caveats": ["By our own rule, a cell is partly crystallised if its cations' strongest Bragg peak is over half a perfect crystal's. Glassy ones have 0.15 to 0.4 of it, and some lie between.", "The hybrid's gaps of these glasses can miss those of real films by about 2 eV either way. Silica's is 9.9 eV against a measured 8.9 (Afanas'ev and Stesmans, 2000), and MgO's barriers on GaN are 2.3 eV for holes and 0.1 for electrons, against a measured 1.2 and 2.8 (Supardan and colleagues, 2019)."], "quench_ps": 13.8, "partly_crystallised": false, "density_g_cm3": 3.847, "optical_permittivity_zz": 4.114, "gap_ev": {"r2scan": 4.366, "hse06": 5.571, "dielectric_dependent_pbe0": 6.265, "dielectric_dependent_pbe0_with_vibrations": 5.978}, "cations": {"Sc": {"anions_around": 5.75, "median_bond_angstrom": 2.111}, "Zr": {"anions_around": 6.0, "median_bond_angstrom": 2.101}}, "largest_force_left_ev_angstrom": 0.018, "structure_from_learned_potential": {"lattice_angstrom": [[10.971, 0.0, 0.0], [0.0, 10.971, 0.0], [0.0, 0.0, 10.971]], "sites_fractional": [["O", 0.6633, 0.3331, 0.099], ["O", 0.2406, 0.4826, 0.8671], ["Zr", 0.9908, 0.9466, 0.6167], ["O", 0.2777, 0.4464, 0.395], ["Sc", 0.3484, 0.6468, 0.8425], ["Sc", 0.2531, 0.7824, 0.504], ["O", 0.032, 0.873, 0.7932], ["Sc", 0.7951, 0.9215, 0.3349], ["O", 0.5178, 0.5743, 0.2371], ["O", 0.6372, 0.005, 0.412], ["Sc", 0.0016, 0.9284, 0.1611], ["O", 0.7517, 0.507, 0.2696], ["Sc", 0.3253, 0.1432, 0.9099], ["O", 0.6547, 0.6265, 0.7347], ["O", 0.6099, 0.8019, 0.073], ["Sc", 0.9244, 0.4053, 0.2227], ["Sc", 0.7733, 0.5433, 0.4527], ["Sc", 0.2838, 0.982, 0.2344], ["O", 0.4807, 0.3155, 0.6359], ["Sc", 0.6596, 0.6697, 0.1888], ["O", 0.2113, 0.7174, 0.9523], ["Sc", 0.0675, 0.475, 0.7967], ["Sc", 0.7823, 0.2407, 0.4816], ["Sc", 0.5144, 0.8504, 0.3932], ["O", 0.4377, 0.3065, 0.891], ["O", 0.9534, 0.092, 0.7372], ["O", 0.8628, 0.2484, 0.3184], ["O", 0.9348, 0.599, 0.808], ["O", 0.555, 0.8431, 0.5907], ["O", 0.1761, 0.6815, 0.3297], ["Sc", 0.8872, 0.6515, 0.9757], ["O", 0.0377, 0.0301, 0.9987], ["O", 0.7848, 0.1058, 0.9226], ["Sc", 0.4984, 0.6694, 0.5997], ["O", 0.4616, 0.93, 0.2366], ["O", 0.8532, 0.6845, 0.5304], ["O", 0.0754, 0.7968, 0.5403], ["O", 0.1769, 0.854, 0.1513], ["O", 0.7667, 0.3989, 0.5625], ["O", 0.9885, 0.3184, 0.8042], ["Sc", 0.8844, 0.9523, 0.8746], ["Sc", 0.5402, 0.1092, 0.2909], ["Sc", 0.7707, 0.1652, 0.0973], ["Sc", 0.1068, 0.406, 0.4666], ["O", 0.718, 0.5795, 0.0151], ["O", 0.9355, 0.8077, 0.288], ["O", 0.4206, 0.3563, 0.188], ["Sc", 0.61, 0.4436, 0.6527], ["O", 0.4632, 0.7991, 0.8727], ["Sc", 0.5069, 0.9544, 0.044], ["Sc", 0.0003, 0.6942, 0.4101], ["O", 0.09, 0.3162, 0.2598], ["O", 0.4069, 0.7022, 0.4347], ["O", 0.4698, 0.0632, 0.6263], ["O", 0.3287, 0.76, 0.6716], ["O", 0.4926, 0.0539, 0.87], ["O", 0.1963, 0.238, 0.4575], ["O", 0.3208, 0.0129, 0.05], ["Sc", 0.3098, 0.1031, 0.5203], ["Sc", 0.8153, 0.7105, 0.7094], ["O", 0.6157, 0.2631, 0.3697], ["O", 0.2651, 0.5481, 0.1362], ["O", 0.7104, 0.1573, 0.6516], ["Sc", 0.3307, 0.3823, 0.7221], ["O", 0.8088, 0.9014, 0.6782], ["O", 0.3171, 0.9345, 0.4368], ["Zr", 0.1597, 0.8942, 0.9334], ["O", 0.6741, 0.7776, 0.3334], ["Sc", 0.275, 0.2962, 0.2893], ["Sc", 0.615, 0.7069, 0.9156], ["O", 0.2584, 0.2115, 0.7398], ["Zr", 0.5911, 0.3994, 0.2517], ["O", 0.152, 0.4259, 0.6424], ["O", 0.9894, 0.7942, 0.0299], ["O", 0.364, 0.1386, 0.3289], ["O", 0.9703, 0.5101, 0.391], ["Sc", 0.612, 0.4269, 0.9527], ["O", 0.8918, 0.0232, 0.4641], ["O", 0.7846, 0.7879, 0.8853], ["Sc", 0.4185, 0.9193, 0.7406], ["O", 0.596, 0.5487, 0.5005], ["Sc", 0.5453, 0.1937, 0.7516], ["O", 0.2629, 0.9811, 0.8147], ["O", 0.9748, 0.2678, 0.5308], ["O", 0.429, 0.5391, 0.7057], ["O", 0.6764, 0.3412, 0.8078], ["O", 0.9185, 0.2822, 0.0787], ["Sc", 0.0238, 0.1588, 0.3885], ["Sc", 0.0857, 0.215, 0.6742], ["Sc", 0.0743, 0.1965, 0.095], ["Sc", 0.665, 0.9885, 0.594], ["O", 0.9887, 0.5575, 0.1074], ["Sc", 0.3427, 0.5816, 0.3041], ["O", 0.5988, 0.093, 0.124], ["O", 0.13, 0.0537, 0.5679], ["O", 0.8394, 0.0147, 0.1864], ["O", 0.1076, 0.0712, 0.2413], ["Zr", 0.1339, 0.6717, 0.1281], ["Sc", 0.8309, 0.2244, 0.7918], ["O", 0.2312, 0.2612, 0.0352], ["Sc", 0.3367, 0.4166, 0.0193], ["O", 0.4761, 0.5531, 0.9534]]}, "structure_after_r2scan": {"lattice_angstrom": [[11.037, -0.069, -0.326], [-0.069, 11.152, -0.292], [-0.326, -0.292, 10.453]], "sites_fractional": [["O", 0.6576, 0.335, 0.1177], ["O", 0.2546, 0.4847, 0.8679], ["Zr", 0.985, 0.9522, 0.6032], ["O", 0.2761, 0.4391, 0.404], ["Sc", 0.3585, 0.6483, 0.841], ["Sc", 0.2493, 0.777, 0.4867], ["O", 0.016, 0.8626, 0.7747], ["Sc", 0.7764, 0.9234, 0.3096], ["O", 0.5215, 0.5696, 0.2196], ["O", 0.6346, 0.0074, 0.4141], ["Sc", 0.0038, 0.9234, 0.162], ["O", 0.754, 0.5113, 0.2775], ["Sc", 0.3211, 0.1305, 0.905], ["O", 0.6658, 0.6324, 0.7156], ["O", 0.6241, 0.8073, 0.085], ["Sc", 0.9136, 0.4048, 0.2135], ["Sc", 0.7877, 0.5356, 0.47], ["Sc", 0.2792, 0.9859, 0.2384], ["O", 0.4826, 0.307, 0.6408], ["Sc", 0.6653, 0.6668, 0.1982], ["O", 0.2291, 0.7287, 0.9523], ["Sc", 0.0744, 0.4821, 0.8037], ["Sc", 0.7832, 0.2366, 0.4879], ["Sc", 0.5065, 0.854, 0.3946], ["O", 0.4415, 0.3104, 0.9003], ["O", 0.9559, 0.1006, 0.7411], ["O", 0.8489, 0.2456, 0.2986], ["O", 0.9406, 0.6024, 0.8113], ["O", 0.5498, 0.8436, 0.5972], ["O", 0.1699, 0.6541, 0.3359], ["Sc", 0.8931, 0.6568, 0.9845], ["O", 0.0344, 0.0197, 0.9899], ["O", 0.769, 0.1065, 0.9168], ["Sc", 0.5063, 0.6626, 0.5882], ["O", 0.4531, 0.9329, 0.2326], ["O", 0.8652, 0.6889, 0.5297], ["O", 0.0749, 0.8151, 0.5118], ["O", 0.1707, 0.8461, 0.2107], ["O", 0.773, 0.3972, 0.5782], ["O", 0.0041, 0.3252, 0.8177], ["Sc", 0.8754, 0.9668, 0.8671], ["Sc", 0.5344, 0.1143, 0.3033], ["Sc", 0.7627, 0.1687, 0.1125], ["Sc", 0.1059, 0.4075, 0.4591], ["O", 0.7288, 0.5853, 0.0199], ["O", 0.9063, 0.7982, 0.2646], ["O", 0.413, 0.3654, 0.213], ["Sc", 0.6099, 0.437, 0.652], ["O", 0.4742, 0.8077, 0.875], ["Sc", 0.504, 0.9418, 0.0449], ["Sc", 0.9906, 0.6928, 0.3909], ["O", 0.0779, 0.3176, 0.254], ["O", 0.4092, 0.7017, 0.4194], ["O", 0.4777, 0.0645, 0.635], ["O", 0.3317, 0.7474, 0.6638], ["O", 0.4829, 0.056, 0.8815], ["O", 0.1903, 0.2388, 0.46], ["O", 0.299, 0.9969, 0.0396], ["Sc", 0.3029, 0.1084, 0.5369], ["Sc", 0.8298, 0.7244, 0.7127], ["O", 0.6175, 0.2624, 0.3863], ["O", 0.2731, 0.5497, 0.1266], ["O", 0.7153, 0.1654, 0.6579], ["Sc", 0.3349, 0.3826, 0.7166], ["O", 0.8052, 0.9103, 0.6748], ["O", 0.3209, 0.9349, 0.4511], ["Zr", 0.1566, 0.8897, 0.9129], ["O", 0.6643, 0.7803, 0.349], ["Sc", 0.2669, 0.2859, 0.2922], ["Sc", 0.6253, 0.7107, 0.9143], ["O", 0.2648, 0.2073, 0.7272], ["Zr", 0.5907, 0.4088, 0.2814], ["O", 0.151, 0.4223, 0.6464], ["O", 0.0195, 0.7871, 0.0262], ["O", 0.3606, 0.139, 0.341], ["O", 0.9633, 0.5057, 0.395], ["Sc", 0.6147, 0.436, 0.9708], ["O", 0.8853, 0.0252, 0.4464], ["O", 0.7944, 0.7958, 0.8945], ["Sc", 0.4195, 0.9131, 0.7304], ["O", 0.5913, 0.5204, 0.4749], ["Sc", 0.552, 0.197, 0.7696], ["O", 0.255, 0.9754, 0.7882], ["O", 0.9705, 0.2715, 0.524], ["O", 0.4353, 0.5348, 0.6904], ["O", 0.6808, 0.3496, 0.822], ["O", 0.9062, 0.2798, 0.0508], ["Sc", 0.0167, 0.1544, 0.3825], ["Sc", 0.0824, 0.2221, 0.673], ["Sc", 0.0646, 0.1953, 0.0815], ["Sc", 0.6577, 0.9965, 0.6024], ["O", 0.9974, 0.5602, 0.1119], ["Sc", 0.3522, 0.5578, 0.3027], ["O", 0.6015, 0.084, 0.1363], ["O", 0.1148, 0.0632, 0.5538], ["O", 0.8485, 0.0158, 0.1711], ["O", 0.1097, 0.0798, 0.2326], ["Zr", 0.1461, 0.6744, 0.1302], ["Sc", 0.839, 0.2382, 0.8185], ["O", 0.2311, 0.2534, 0.0412], ["Sc", 0.3358, 0.4051, 0.0248], ["O", 0.4954, 0.57, 0.942]]}, "run_times": ["r²SCAN and HSE06 on the channel's crystal in our DFT code (4 atoms): 11 s on 16 vCPUs (Intel Xeon).", "melt and quench of the insulator on the channel with PET-MAD, 10 runs (284 atoms): 748 to 1,883 s each on 16 vCPUs (AMD EPYC, Intel Xeon).", "r²SCAN relaxation of the stack in our DFT code, 10 runs (374 atoms): 295 to 834 s each on 16 vCPUs (Intel Xeon).", "melt, quench and vibrations of the glass with PET-MAD, on its energy's gradient, 6 runs (102 atoms): 2,835 to 3,327 s each on 4 vCPUs (AMD EPYC).", "r²SCAN relaxation of the glass in our DFT code, 6 runs (102 atoms): 79 to 308 s each on 16 vCPUs (AMD EPYC, Intel Xeon).", "levels of the glass in our DFT code, once with HSE06 and twice with dielectric-dependent PBE0, 6 runs (102 atoms): 194 to 347 s each on 16 vCPUs (AMD EPYC, Intel Xeon)."]}